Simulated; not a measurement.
{"formula": "FePS", "space_group": "P2_1/c", "property": "surface energy and band edges", "of": {"face": "(1 0 0)", "termination": "S, with Fe at 0.33 Å beneath it as cut"}, "method": {"name": "r²SCAN on a slab, with HSE06 for the band edges that are marked so", "program": "dft", "known_error": "In our tests on ten faces, ionisation energies were on average 0.4 eV off in HSE06 and 0.8 in r²SCAN, and up to 1.1 and 1.7 too low (MgO), and seven faces' affinities 0.3 and 0.4 eV off on average, and up to 0.9 and 1.2; the surface energy is untested."}, "notes": ["The slab has no spin, so any moment that Fe would take up at the face is left out.", "The band edges given are the crystal's own.", "The surface stress is rough: in our test on one face of a metal, it went from 0.8 to 1.9 N/m with the mesh and the thickness.", "The cut breaks 13.1 Fe–S (2.18 Å) and 6.6 Fe–Fe (2.70 Å) bonds per nm², for the two new faces together.", "The slab is bare and stoichiometric. A learned potential (PET-OMat) chose its cut and starting positions, from which r²SCAN relaxed it, with its middle held. A reconstruction may have been missed."], "caution": "Some of these results are doubtful; see the notes after them.", "structure": {"cell": {"a": 5.5, "b": 5.489, "c": 5.544, "beta": 111.11}, "sites": [["Fe", "4e", 0.2235, 0.0008, 0.2075], ["P", "4e", 0.3524, 0.6264, 0.1266], ["S", "4e", 0.1596, 0.1255, 0.8162]], "relaxed_in": "r²SCAN", "starting_structure": "a calculated one from the Materials Project", "slab": {"atoms": 36, "thickness_A": 15.4, "surface_cell": {"a": 5.49, "b": 5.54, "gamma": 90.0}}}, "values": {"surface_energy_J_per_m2": 1.04, "ionisation_energy_eV": 5.87, "electron_affinity_eV": 5.2, "ionisation_energy_hse06_eV": 6.49, "electron_affinity_hse06_eV": 5.3, "work_function_eV": 5.09, "gap_at_face_eV": 0.0, "tensile_surface_stress_averaged_over_directions_N_per_m": -0.3, "outer_atoms_move_out_from_slab_middle_A": {"S": -0.1}}, "ground_state": {"method": "r²SCAN", "program": "dft", "energy_above_hull_meV_per_atom": 37, "magnetic_order": "none"}, "notes_on_the_results": {"notes": ["The surface energy isn't converged with thickness: a thinner slab gives 1.13 J/m².", "The face has states of its own at the Fermi level. Moments or a larger reconstruction could open a gap and lower the energy.", "In the slab's middle the Fermi level lies 0.1 eV above the crystal's gap. In a thick crystal, charge would pass between the face and the inside and bend the bands, so the ionisation energy and the affinity may be too high by about as much.", "The band edges in HSE06 rest on its gap for the crystal, of 1.19 eV. If this gap lies between the filled and the empty d levels of Fe, HSE06 may overstate it, since in pyrite it sets such levels over 1 eV farther apart than GW does (Zhang and Jiang, 2021, Front. Chem. 9, 747972).", "HSE06 was run on a mesh that is coarse for a slab with no gap, so its band edges are less sure.", "The surface stress isn't converged with thickness: a thinner slab gives 0.0 N/m.", "The remaining notes are on the crystal's structure and ground state.", "The crystal lies 37 meV per atom above another structure of this formula, one from our own calculations in space group P2_1/c too but with its atoms arranged differently.", "At its size, the gap in r²SCAN is typically 20 to 40% too narrow, by our tests, and can be under half the real one."]}, "run_times": {"this_property": ["The learned potential PET-OMat, first guess at the structure, which DFT may not use (12 atoms): 13 s on 4 vCPUs (Intel Xeon).", "The learned potential PET-OMat, screening and relaxations of candidate slabs, 3 runs (at most 128 atoms): from 39 s (1 face) to 4.2 min (14 faces) on 16 vCPUs (AMD EPYC), summing to 5.5 min.", "r²SCAN relaxation in a fixed cell, 8 runs (cell with vacuum): from 12 s (24 atoms, 49 k-points, 4 steps) to 49 s (36 atoms, 49 k-points, 7 steps) on 16 vCPUs (AMD EPYC), summing to 3.4 min.", "r²SCAN single point, 8 runs: from 9 s (24 atoms, 36 k-points, cell with vacuum) to 49 s (36 atoms, 100 k-points, cell with vacuum) on 16 vCPUs (AMD EPYC), summing to 3.5 min.", "r²SCAN single point, 4 runs: from 13 s (12 atoms, 252 k-points) to 19 s (24 atoms, 16 k-points, cell with vacuum) on 4 vCPUs (AMD EPYC), summing to 61 s.", "HSE06 single point with band energies (12 atoms, 96 k-points, bands at 4 k-points): 26 s on 16 vCPUs (AMD EPYC).", "r²SCAN single point with band energies, 2 runs (12 atoms, bands at 1 k-point): 11 s (96 k-points) and 13 s (144 k-points) on 4 vCPUs (AMD EPYC).", "r²SCAN single point with band energies (36 atoms, 36 k-points, bands at 38 k-points, cell with vacuum): 40 s on 16 vCPUs (AMD EPYC).", "HSE06 single point, 3 runs (24 atoms, cell with vacuum): from 28 s (9 k-points) to 70 s (16 k-points) on 16 vCPUs (AMD EPYC), summing to 2.4 min.", "Together these used 4.4 vCPU-hours.", "These runs were for 3 cuts of its faces together."]}}